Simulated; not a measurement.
{"formula": "NiPtF6", "space_group": "P-31c", "property": "dielectric response", "method": {"name": "r²SCAN+U (U = 2.4 eV on Ni) finite displacements for the vibrations and the Born charges, by forces and Berry phases, and HSE06 perturbation theory for the electronic permittivity, at 0 K, in its magnetic order", "program": "dft", "known_error": "In our tests of this method on magnetic insulators in which HSE06 gave a value, most of them with a U, the electronic permittivity was typically 5% from the measured one (12 crystals, whose mean errors reached 10%), and the static one typically 7% (15, many measured at room temperature, whose mean errors reached 21%)."}, "notes": ["Perturbation theory here doesn't take r²SCAN with spin, so the electronic permittivity is HSE06's, on the same structure.", "The indices and the reflectance, at normal incidence, hold well below the gap and above the vibrations, and the polarisability is by Clausius and Mossotti's relation. A single permittivity is a mean over directions, and the single index and the reflectance follow from the mean electronic permittivity. The principal indices are listed lowest first, and the birefringence is their spread.", "Tensors have x along a and y in the plane of a and b, and a Born tensor is that of the atom at its site's listed position, with a row for each direction of the field.", "The listed frequencies are harmonic, at Γ and transverse, with each degenerate set given once. Stability away from Γ wasn't calculated.", "The values leave out spin–orbit coupling.", "The remaining notes are on the crystal's structure and ground state.", "In our tests on five chlorides and bromides, the gap in r²SCAN with a U was up to 1.5 eV too narrow. We have tested no fluoride, whose gap may be several eV too narrow.", "With spin–orbit coupling a gap in r²SCAN+U is usually too narrow, so it needn't be nearer the real one than the gap without.", "r²SCAN+U can choose the wrong magnetic order, or give one to a crystal that really has none."], "caution": "The crystal's structure or ground state is in some doubt; see the notes after the results.", "values": {"static_permittivity": 4.73, "electronic_permittivity": 2.93, "ionic_permittivity": 1.81, "refractive_index": 1.71, "principal_refractive_indices": [1.699, 1.699, 1.734], "birefringence": 0.034, "reflectance_below_the_gap": 0.069, "electronic_polarisability_Å3_per_formula_unit": 8.76, "static_permittivity_tensor": [[4.51, 0, 0], [0, 4.51, 0], [0, 0, 5.18]], "electronic_permittivity_tensor": [[2.89, 0, 0], [0, 2.89, 0], [0, 0, 3.01]], "born_charges_e": [{"site": "Ni", "mean": 2.45, "tensor": [[2.3, 0, 0], [0, 2.3, 0], [0, 0, 2.74]]}, {"site": "Pt", "mean": 3.26, "tensor": [[3.25, 0.33, 0], [-0.33, 3.25, 0], [0, 0, 3.29]]}, {"site": "F", "mean": -0.95, "tensor": [[-0.48, 0.23, 0.17], [0.2, -1.37, -0.77], [0.16, -0.76, -1.01]]}], "infrared_active_frequencies_cm-1": [88, 204, 211, 224, 237, 244, 346, 365, 376, 547, 557, 559], "permittivity_that_each_adds": [0.01, 0.29, 0.29, 0.01, 0.05, 0.05, 0.01, 0.07, 0.15, 0.48, 0.31, 0.08], "other_optical_frequencies_cm-1": [114, 127, 155, 155, 205, 211, 245, 277, 287, 302, 337, 338, 362, 575, 588, 602, 606, 640], "highest_polar_longitudinal_frequency_cm-1": 644}, "structure": {"cell": {"a": 4.856, "c": 9.187}, "sites": [["Ni", "2c", "1/3", "2/3", 0.25], ["Pt", "2b", 0, 0, 0], ["F", "12i", 0.0021, 0.3278, 0.1231]], "relaxed_in": "r²SCAN+U (U = 2.4 eV on Ni)", "starting_structure": "a calculated one from the Alexandria database"}, "ground_state": {"method": "r²SCAN+U", "program": "dft", "energy_above_hull_meV_per_atom": 9, "magnetic_order": "ferromagnetic"}, "notes_on_the_results": {"notes": ["Of the 1.81 that the ions add to the mean permittivity, 0.48 comes from the vibration at 547 cm⁻¹ (kinetic energy 83% F and 16% Pt), 0.31 from that at 557 cm⁻¹ (83% F and 17% Pt) and 0.29 from that at 204 cm⁻¹ (52% Ni, 33% F and 15% Pt). The polar vibrations' mean frequency, weighted by what each adds and taken over inverse squares, is 299 cm⁻¹. That leaves out those under 204 cm⁻¹, which together add only 0.01.", "The lowest optical vibration's kinetic energy is 68% Pt and 32% F, and the highest one's 86% F and 14% Pt.", "The structure's symmetry forbids piezoelectricity.", "For comparison, the crystal was relaxed again and calculated wholly in PBEsol, with a U of 6.2 eV on Ni. Its volume there is 0.8% larger. Its gap on the k-mesh is then 2.17 eV. That gives a mean electronic permittivity of 3.25 and a static one of 5.19, with the lowest vibration at 86 cm⁻¹. That relaxation, and any run in PBEsol with phonons or Berry phases, count in this record's times, but not in its values.", "The remaining notes are on the crystal's structure and ground state.", "The crystal lies 9 meV per atom above another structure of this formula, a measured one (COD 1536617) in space group R-3."]}, "run_times": {"this_property": ["r²SCAN+U finite-difference Γ-point phonons with their ground state (16 atoms, 108 k-points, spin-polarised): 2.3 min on 16 vCPUs (Intel Xeon).", "r²SCAN+U single point with Berry-phase polarisation (16 atoms, 144 k-points, spin-polarised): 19 s on 4 vCPUs (Intel Xeon).", "r²SCAN+U single point with Berry-phase polarisation, 8 runs (16 atoms, 144 k-points, spin-polarised): 37 to 73 s each on 16 vCPUs (Intel Xeon), summing to 7.0 min.", "HSE06 single point (16 atoms, 32 k-points, spin-polarised): 37 s on 16 vCPUs (Intel Xeon).", "HSE06 DFPT permittivity and Born charges with their ground state (16 atoms, 32 k-points, further k-points of its own for the field's response, spin-polarised): 3.5 min on 32 vCPUs (Intel Xeon).", "PBEsol+U single point, 2 runs (16 atoms, spin-polarised): 6 s (75 k-points) and 17 s (256 k-points) on 4 vCPUs (AMD EPYC).", "PBEsol+U relaxation (16 atoms, 75 k-points, spin-polarised, 6 steps): 17 s on 4 vCPUs (AMD EPYC).", "PBEsol+U single point with band energies, 2 runs (16 atoms, 256 k-points, spin-polarised): 9 s (bands at 26 k-points) and 18 s (bands at 55 k-points) on 16 vCPUs (AMD EPYC).", "PBEsol+U DFPT Γ-point phonons, permittivity and Born charges with their ground state (16 atoms, 75 k-points, further k-points of its own for the field's response, spin-polarised): 97 s on 16 vCPUs (Intel Xeon).", "Together these used 5.2 vCPU-hours."]}}